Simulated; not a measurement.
{"material": "amorphous Si₃₄N₂₈C₂₀H₁₈ at 2.262 g/cm³", "family": "covalent amorphous films", "design": {"base": "Si", "second": "H", "second_percent": 18, "third": "N", "third_percent": 28, "fourth": "C", "fourth_percent": 20, "packing": 83}, "nominal_atomic_percent": {"C": 20.0, "H": 18.0, "N": 28.0, "Si": 34.0}, "method": "One cell of this glass, which learned potentials quenched from the melt and DFT then relaxed. One cell's values scatter about the glass's. Springs hindered gas molecules from forming while it was hot, and where there is Si they also hinder any O from bonding to C or H. The density is an input. So fast a quench leaves far more dangling bonds than a real film has, and the composition may really crystallise or unmix. VASP then calculated the cells in r²SCAN+rVV10 at one k-point, without spin. A cell counts as relaxed if no force is over 0.15 eV/Å. A learned potential proposes how the ions follow a strain or a field, and directions in which it slides are pinned. That can leave one cell's modulus a fifth too high. The moduli are Voigt's averages, an upper bound. Neighbours are counted within 0.4 Å of the sum of their covalent radii but not across four-membered rings, and their means are over the atoms other than hydrogen. The mean bond length averages each kind of bond's median, and leaves out bonds to hydrogen. The formation energy is from the elements' crystals and molecules, whose runs had their own cutoff and k-meshes, with no correction. The electrons' responses are plain r²SCAN's. The spectrum is of independent electrons on a finer mesh, with the empty bands raised by HSE06's shift. The index is at 633 nm, from ε∞ in a finite field, with that spectrum's dispersion. A defect's absorption can pull a cell's index below √ε∞.", "check_against_measurements": {"summary": "Against measurements on deposited films, at their measured densities, this method's mean error, and its root-mean-square error in a change, were: Young's modulus 15% high and 31% (9 cases, and 4 with no value); index 31% high and 76% (10 cases, and 7 with no value); dielectric constant κ 4% low and 23% (13 cases, and 1 with no value). Over amorphous materials of all sorts, they were 1% high and 2% for 50 bond lengths, and 1% high and 13% for 53 coordination numbers. The index did no better than predicting no change. No formation energy or thermal conductivity was compared.", "properties": {"Young's modulus": {"bar": "missed, with an error in a change of 31%, against a bar of 22% and 143% for predicting no change", "least_change_taken_as_resolved": "37%"}, "dielectric constant κ": {"bar": "missed, with an error in a change of 23%, against a bar of 15% and 40% for predicting no change", "least_change_taken_as_resolved": "27%"}, "mean bond length": {"bar": "missed, with an error in a change of 2.7% among films, against a bar of 2% and 22% for predicting no change", "least_change_taken_as_resolved": "4%"}, "mean coordination number": {"bar": "missed, with an error in a change of 13% (15% among films), against a bar of 10% and 69% for predicting no change", "least_change_taken_as_resolved": "17%"}}, "failed": {"refractive index": "an error in a change of 76%, against a bar of 3.5% and 18% for predicting no change"}}, "atoms_in_the_cell": {"C": 23, "H": 20, "N": 32, "Si": 39}, "density_g_per_cm3": 2.262, "youngs_modulus_gpa": 154.4, "mean_coordination": 3.66, "mean_bond_length_angstrom": 1.82, "formation_energy_ev_per_atom": -0.401, "pressure_gpa": -4.065, "static_dielectric_constant": 7.184, "refractive_index": 1.98, "bulk_modulus_gpa": 84.43, "shear_modulus_gpa": 64.591, "electronic_dielectric_constant": 4.169, "hse06_gap_between_levels_at_gamma_ev": 1.339, "failures": [], "structure_from_the_learned_potential": {"cubic_cell_side_angstrom": 11.054, "positions_angstrom": {"C": [[1.915, 2.67, 1.72], [10.537, 9.461, 3.104], [4.218, 0.906, 1.138], [5.911, 5.21, 9.258], [5.24, 1.153, 2.361], [1.948, 1.297, 10.259], [1.187, 3.051, 7.857], [9.205, 10.481, 5.641], [4.276, 3.594, 7.289], [9.974, 10.561, 11.053], [9.483, 2.759, 10.537], [10.168, 8.472, 7.68], [0.822, 9.055, 5.389], [1.962, 6.17, 1.241], [6.605, 3.663, 0.414], [7.574, 10.04, 8.475], [8.959, 4.087, 2.198], [2.324, 5.265, 5.585], [3.446, 3.771, 10.526], [9.103, 5.625, 10.042], [6.026, 4.169, 1.785], [10.28, 4.702, 1.56], [5.717, 0.613, 7.185]], "H": [[1.512, 8.968, 9.134], [2.895, 6.038, 5.056], [7.697, 6.445, 4.329], [10.844, 5.571, 6.968], [4.892, 0.58, 3.232], [1.758, 8.675, 5.803], [2.292, 7.222, 1.214], [5.891, 9.412, 5.407], [0.594, 3.86, 7.455], [2.265, 5.636, 6.614], [2.572, 5.753, 2.056], [3.189, 10.288, 4.122], [9.049, 2.646, 9.544], [3.499, 3.996, 7.951], [6.855, 9.258, 2.96], [9.241, 5.759, 8.969], [5.151, 4.812, 1.622], [9.827, 0.377, 0.661], [5.274, 7.464, 10.704], [10.179, 1.94, 10.678]], "N": [[3.075, 0.867, 7.704], [5.261, 1.936, 9.507], [0.228, 0.539, 6.864], [0.601, 3.704, 3.912], [8.311, 1.507, 2.038], [7.96, 7.165, 7.398], [6.596, 9.072, 6.05], [1.292, 10.275, 1.06], [8.356, 8.396, 10.24], [10.406, 7.647, 1.001], [6.984, 2.66, 4.019], [5.308, 8.088, 8.189], [9.161, 7.883, 4.754], [4.52, 10.45, 9.542], [10.496, 5.864, 6.056], [3.111, 6.482, 9.552], [0.341, 6.507, 3.575], [1.568, 9.965, 9.299], [5.628, 6.039, 6.307], [6.881, 3.867, 6.372], [0.259, 0.859, 4.262], [6.872, 10.967, 0.223], [2.112, 1.706, 2.662], [2.496, 10.209, 3.389], [4.733, 3.904, 4.395], [7.611, 6.346, 0.968], [7.047, 5.77, 3.913], [9.087, 2.25, 5.129], [2.434, 2.226, 5.455], [7.526, 10.022, 3.028], [6.772, 0.848, 6.421], [0.921, 4.436, 10.298]], "Si": [[10.157, 0.952, 5.544], [5.661, 9.831, 8.34], [10.83, 7.988, 4.209], [7.048, 0.321, 1.963], [1.683, 3.079, 9.51], [3.046, 2.244, 0.375], [5.79, 4.697, 7.486], [0.865, 10.28, 4.008], [1.662, 1.599, 6.976], [5.548, 2.937, 3.125], [2.578, 0.057, 1.939], [8.241, 2.833, 0.865], [6.333, 7.511, 6.904], [5.232, 3.615, 10.143], [2.44, 5.379, 10.615], [4.718, 6.891, 9.446], [7.302, 5.263, 10.558], [8.96, 7.12, 0.126], [7.448, 5.263, 2.316], [0.598, 5.297, 4.828], [1.36, 2.137, 4.171], [0.176, 6.352, 1.841], [8.905, 9.54, 4.072], [9.45, 7.302, 6.417], [3.428, 3.708, 5.6], [7.404, 2.422, 5.657], [8.575, 8.412, 8.501], [0.794, 10.879, 10.555], [6.109, 4.903, 5.07], [5.299, 0.504, 10.628], [8.602, 2.602, 3.409], [2.879, 11.041, 9.153], [7.706, 10.359, 6.642], [10.767, 9.392, 1.32], [0.647, 3.825, 2.222], [10.321, 4.415, 10.729], [4.52, 1.845, 7.896], [10.776, 9.823, 6.689], [8.195, 10.148, 10.313]]}}, "structure_relaxed_by_dft": {"cubic_cell_side_angstrom": 11.054, "positions_angstrom": {"C": [[1.98, 2.67, 1.672], [10.518, 9.523, 3.123], [4.21, 0.833, 1.127], [5.928, 5.184, 9.271], [5.224, 1.137, 2.349], [1.915, 1.274, 10.215], [1.142, 3.064, 7.835], [9.189, 10.519, 5.654], [4.274, 3.597, 7.283], [9.96, 10.553, 11.052], [9.541, 2.735, 10.563], [10.156, 8.472, 7.674], [0.823, 9.126, 5.401], [1.928, 5.713, 1.462], [6.656, 3.618, 0.402], [7.578, 10.057, 8.488], [8.966, 4.034, 2.199], [2.352, 5.335, 5.601], [3.503, 3.682, 10.504], [9.144, 5.62, 9.999], [6.035, 4.149, 1.753], [10.276, 4.664, 1.583], [5.719, 0.66, 7.163]], "H": [[1.462, 8.959, 9.059], [2.918, 6.064, 4.998], [7.681, 6.468, 4.299], [10.662, 5.388, 6.933], [4.896, 0.557, 3.232], [1.753, 8.758, 5.841], [1.584, 6.672, 0.998], [5.868, 9.4, 5.418], [0.982, 4.034, 7.378], [2.355, 5.755, 6.617], [2.656, 6.041, 2.213], [3.174, 10.297, 4.12], [9.127, 2.602, 9.557], [3.49, 3.983, 7.947], [6.857, 9.21, 2.958], [9.294, 5.747, 8.925], [5.184, 4.826, 1.568], [9.831, 0.373, 0.66], [5.427, 7.464, 10.77], [10.266, 1.94, 10.729]], "N": [[3.065, 0.854, 7.656], [5.301, 1.893, 9.488], [0.212, 0.557, 6.851], [0.758, 3.871, 3.809], [8.324, 1.463, 2.063], [7.939, 7.16, 7.408], [6.502, 9.121, 6.165], [1.288, 10.265, 1.042], [8.351, 8.399, 10.243], [10.384, 7.653, 1.039], [6.973, 2.648, 4.01], [5.309, 8.042, 8.26], [9.159, 7.915, 4.774], [4.499, 10.418, 9.52], [10.441, 5.824, 6.034], [3.171, 6.491, 9.823], [0.331, 6.592, 3.629], [1.548, 9.951, 9.26], [5.597, 6.059, 6.291], [6.87, 3.911, 6.354], [0.219, 0.949, 4.24], [6.867, 10.945, 0.229], [2.007, 1.731, 2.581], [2.477, 10.25, 3.386], [4.723, 3.927, 4.371], [7.663, 6.291, 0.947], [7.043, 5.779, 3.886], [9.091, 2.312, 5.143], [2.401, 2.284, 5.416], [7.502, 9.998, 3.046], [6.786, 0.888, 6.425], [0.975, 4.403, 10.344]], "Si": [[10.134, 1.0, 5.551], [5.656, 9.797, 8.307], [10.833, 8.079, 4.253], [7.04, 0.299, 1.97], [1.661, 3.042, 9.477], [3.079, 2.162, 0.311], [5.776, 4.709, 7.48], [0.848, 10.362, 4.025], [1.647, 1.619, 6.941], [5.539, 2.936, 3.107], [2.585, 0.018, 1.901], [8.277, 2.782, 0.872], [6.307, 7.491, 6.947], [5.29, 3.562, 10.138], [2.539, 5.234, 10.698], [4.778, 6.878, 9.566], [7.357, 5.22, 10.534], [8.963, 7.105, 0.09], [7.464, 5.221, 2.305], [0.622, 5.341, 4.853], [1.307, 2.25, 4.131], [10.958, 6.353, 2.002], [8.891, 9.569, 4.095], [9.431, 7.285, 6.433], [3.425, 3.745, 5.598], [7.405, 2.469, 5.651], [8.571, 8.416, 8.502], [0.773, 10.849, 10.524], [6.097, 4.934, 5.049], [5.303, 0.453, 10.609], [8.603, 2.594, 3.412], [2.868, 11.018, 9.106], [7.697, 10.394, 6.671], [10.758, 9.42, 1.344], [0.937, 4.159, 2.098], [10.343, 4.414, 10.736], [4.51, 1.845, 7.881], [10.741, 9.85, 6.692], [8.188, 10.15, 10.315]]}}, "run_times": ["melt and quenches on learned NEPs in LAMMPS, and an anneal on PET-MAD-S 1.6, 6 runs (112 to 116 atoms): 5,391 to 7,233 s each on 4 vCPUs (AMD EPYC).", "r²SCAN+rVV10 relaxation in VASP, 6 runs (112 to 116 atoms): 354 to 1,349 s each on 16 vCPUs (AMD EPYC, Intel Xeon).", "r²SCAN response to a field in VASP, 3 runs (114 to 116 atoms): 943 to 1,948 s each on 16 vCPUs (AMD EPYC, Intel Xeon).", "r²SCAN response to a field in VASP (again, by damped steps, as the Born charges had missed their sum rule), 3 runs (114 to 116 atoms): 2,232 to 2,338 s each on 16 vCPUs (AMD EPYC, Intel Xeon).", "r²SCAN+rVV10 force constants in VASP, 3 runs (114 to 116 atoms): 457 to 836 s each on 16 vCPUs (AMD EPYC, Intel Xeon).", "r²SCAN+rVV10 elastic constants in VASP, 6 runs (112 to 116 atoms): 798 to 1,083 s each on 16 vCPUs (AMD EPYC, Intel Xeon).", "HSE06 levels in VASP, 4 runs (112 to 116 atoms): 91 to 680 s each on 16 vCPUs (AMD EPYC, Intel Xeon).", "r²SCAN optical spectrum in VASP, 4 runs (112 to 116 atoms): 309 to 811 s each on 16 vCPUs (AMD EPYC).", "r²SCAN response to a field in VASP, with no result: 99 s on 16 vCPUs (AMD EPYC)."]}